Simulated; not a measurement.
{"formula": "SiSeS", "space_group": "P2_1/c", "property": "Bader charges", "method": {"name": "r²SCAN+rVV10, with Bader's analysis of the density", "program": "our DFT code", "known_error": "In our tests on over 100 crystals, our DFT code's and VASP's mean charges of an element differed by 0.01 e in the median, and by about 0.3 e at most, in perchlorates, where our DFT code's match a calculation with all the electrons."}, "notes": ["A Bader charge is not an oxidation state: in a salt it's usually smaller, and in an alloy it also counts how the atoms share the space.", "Our own script averages the atoms' charges, and gives any maximum of the density on a bond between two like atoms of a non-metal or metalloid to those atoms.", "The remaining notes are on the crystal's structure and ground state.", "The gap in r²SCAN+rVV10 is typically 20 to 30% too narrow, by our tests."], "structure": {"cell": {"a": 6.657, "b": 7.685, "c": 6.173, "beta": 108.12}, "sites": [["Si", "4e", 0.1267, 0.1316, 0.1242], ["Se", "4e", 0.2684, 0.129, 0.5122], ["S", "4e", 0.2099, 0.6148, 0.5143]], "relaxed_in": "r²SCAN+rVV10", "starting_structure": "a calculated one, made by putting other elements into a structure from the Materials Project or the Crystallography Open Database and relaxing it with the learned potential PET-OMat"}, "values": {"mean_charges_e": {"Si": 2.46, "Se": -1.12, "S": -1.34}, "mean_basin_volumes_Å3": {"Si": 7.1, "Se": 35.6, "S": 32.3}}, "ground_state": {"method": "r²SCAN+rVV10", "program": "our DFT code", "energy_above_hull_meV_per_atom": 5, "magnetic_order": "none"}, "run_times": {"this_property": ["Our DFT code, r²SCAN+rVV10 single point with Bader charges (12 atoms, 144 k-points): 14 s on 16 vCPUs (AMD EPYC)."]}}